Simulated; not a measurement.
{"formula": "Ba2Cu2Cd2S5", "space_group": "C2/m", "property": "self-trapping of a carrier as a small polaron", "of": {"carrier": "electron"}, "method": {"name": "r²SCAN supercell at one k-point, searched from several distortions in PBEsol, with the carrier's self-interaction avoided by taking its energy from an orbital of the distorted, neutral cell and its forces from a run with a twentieth of it, and corrected for the cell's size", "program": "VASP 6.6.1, with our DFT code for the permittivities, and pydefect 0.10.1 for the correction", "known_error": "In 34 cases in oxides and halides, of which only three were free holes, it agreed with measurement on whether a carrier traps itself."}, "notes": ["The remaining notes are on the crystal's structure and ground state.", "r²SCAN puts Cu's and Ag's filled d levels too high, so such a compound's gap is typically 0.6 to 1.1 eV too narrow, and can close."], "caution": "Some of these results are doubtful; see the notes after them.", "values": {"trapping_energy_eV": null}, "structure": {"cell": {"a": 14.717, "b": 4.102, "c": 9.204, "beta": 113.58}, "sites": [["Ba", "4i", 0.3298, 0, 0.8038], ["Cu", "4i", 0.3759, 0, 0.4533], ["Cd", "4i", 0.0503, 0, 0.7572], ["S", "2a", 0, 0, 0], ["S", "4i", 0.1285, 0, 0.4409], ["S", "4i", 0.3369, 0, 0.1852]], "relaxed_in": "r²SCAN", "starting_structure": "a calculated one from the Open Quantum Materials Database"}, "ground_state": {"method": "r²SCAN", "program": "our DFT code", "energy_above_hull_meV_per_atom": 9, "magnetic_order": "none"}, "notes_on_the_results": {"notes": ["The supercell has 55 atoms, and its images lie 10.1 Å apart. In that cell, at one mean-value k-point, away from Γ, VASP relaxed four starting distortions with PBEsol, and then with r²SCAN the lowest that stayed localised. In r²SCAN, at that k-point, the undistorted cell's lowest empty orbital is 46% on S, 31% on Cd, 14% on Ba and 9% on Cu, counting only what lies within spheres about the atoms, which would miss much of it if it is s-like. The electron's level is the energy of the lowest empty orbital of the distorted, neutral cell.", "The numbers below aren't settled, and the electron may not be trapped at all, since it is spread over many atoms, and bound only by the correction for the cell's size.", "The electron may trap itself, but gains only 0.11 eV over a free one at the conduction-band bottom, which is within this method's error. Its level lies 1.02 eV below that edge, and the distortion costs 0.91 eV of that. But little of this electron lies on any one atom. Beside defects, such electrons came out up to 1 eV deeper than in HSE06, so it may really be free.", "18% of its orbital is on one Cu, with 18% on another Cu and 30% in all on four S nearby. The first Cu's 3 bonds to S, of 2.29 Å, lengthen by between 0.13 and 0.16 Å. The Cu moves 0.51 Å relative to those neighbours. Of the atoms that hold it, two Cu close from 3.35 to 2.56 Å.", "These energies already include pydefect's correction for the cell's small size, mostly for the ions' polarisation beyond it. It lowers the electron's energy by 0.17 eV and deepens its level by 0.33 eV, but those parts depend on the supercell, and only the totals belong to the crystal. The correction uses a high-frequency permittivity of 5.7 to 6.6 by axis, and a static permittivity of 11.6 to 19.9 by axis.", "Starting from a distortion around Cd or Ba didn't leave the electron there in PBEsol. The conduction-band bottom hardly lies on Cu, so a better functional would move it and the trapped level differently, and the energy is less certain than usual.", "Hopping barrier: not settled, since at a hop's midpoint the carrier spreads too far for this cell to show whether it is still bound."]}, "run_times": {"this_property": ["Our DFT code, r²SCAN single point (11 atoms, 36 k-points): 12 s on 4 vCPUs (Intel Xeon).", "Our DFT code, r²SCAN DFPT Γ-point phonons, permittivity and Born charges with their ground state (11 atoms, 108 k-points, further k-points of its own for the field's response): 80 s on 16 vCPUs (AMD EPYC).", "pydefect, finite-size charge corrections, 9 runs: 2 to 5 s each on 4 vCPUs (Intel Xeon), summing to 26 s."]}}